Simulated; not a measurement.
{"formula": "Li8CoO6", "space_group": "P6_3cm", "property": "infrared spectrum", "method": {"name": "r²SCAN+U (U = 2.3 eV on Co), from the harmonic vibrations at Γ and the Born charges, with those charges from Berry phases, and with the electronic permittivity in HSE06", "program": "dft", "known_error": "In our tests of r²SCAN on 200 measured infrared and Raman lines of 41 crystals, half of the frequencies were within 1.6% and nine in ten within 7%, soft ones worst, but no intensity was compared with a measurement; none of those tests was on a magnet."}, "notes": ["In our tests HSE06's electronic permittivity was 5% below the measured one in MnO, and 7 to 25% below PBEsol+U's in four oxides.", "By symmetry, the optical modes are 15E2, seen in Raman spectra alone; 9A1 + 14E1, seen in both Raman and infrared spectra; and 5A2 + 5B1 + 10B2, seen in neither.", "Only a few kinds of bond are examined in naming a mode's motion, so it may also stretch others.", "The lines are at their harmonic, transverse frequencies. Stability away from Γ wasn't calculated. Intensities are areas, averaged over directions and for a mole of the formula as it's written. A relative one has the largest as 100, and is null where symmetry forbids the line. Brackets give the direction of the field that is absorbed. Only the main shares of the kinetic energy are given.", "The remaining notes are on the crystal's structure and ground state.", "In our tests on oxides, the gap in r²SCAN with a U missed measured ones by 0.5 eV on average, and was about as often too wide as too narrow.", "r²SCAN+U can choose the wrong magnetic order, or give one to a crystal that really has none."], "caution": "Some of these results are doubtful; see the notes after them.", "values": {"infrared_active_lines": 23, "strongest_line_cm-1": 509, "its_intensity_km_per_mol": 1145, "total_intensity_km_per_mol": 7161, "highest_polar_longitudinal_frequency_cm-1": 762, "lines": [{"frequency_cm-1": 120, "symmetry": "E2", "relative_intensity": null, "raman_active": true, "kinetic_energy": "Co 48%, O 42%", "motion": "shifts CoO₄ groups"}, {"frequency_cm-1": 150, "symmetry": "E2", "relative_intensity": null, "raman_active": true, "kinetic_energy": "O 54%, Li 46%"}, {"frequency_cm-1": 169, "symmetry": "B2", "relative_intensity": null, "raman_active": false, "kinetic_energy": "Co 66%, O 28%", "motion": "shifts CoO₄ groups"}, {"frequency_cm-1": 188, "symmetry": "E1 (⊥ c)", "relative_intensity": 3, "raman_active": true, "kinetic_energy": "O 53%, Li 29%, Co 18%"}, {"frequency_cm-1": 219, "symmetry": "A1 (∥ c)", "relative_intensity": 1, "raman_active": true, "kinetic_energy": "Li 53%, Co 34%"}, {"frequency_cm-1": 230, "symmetry": "A2", "relative_intensity": null, "raman_active": false, "kinetic_energy": "O 82%, Li 18%"}, {"frequency_cm-1": 234, "symmetry": "E2", "relative_intensity": null, "raman_active": true, "kinetic_energy": "Li 60%, O 39%"}, {"frequency_cm-1": 251, "symmetry": "E1 (⊥ c)", "relative_intensity": 18, "raman_active": true, "kinetic_energy": "Li 61%, O 35%"}, {"frequency_cm-1": 254, "symmetry": "B2", "relative_intensity": null, "raman_active": false, "kinetic_energy": "O 54%, Li 42%"}, {"frequency_cm-1": 260, "symmetry": "B1", "relative_intensity": null, "raman_active": false, "kinetic_energy": "Li 78%, O 22%"}, {"frequency_cm-1": 275, "symmetry": "E2", "relative_intensity": null, "raman_active": true, "kinetic_energy": "O 59%, Li 29%"}, {"frequency_cm-1": 278, "symmetry": "E1 (⊥ c)", "relative_intensity": 0, "raman_active": true, "kinetic_energy": "O 60%, Co 20%, Li 20%"}, {"frequency_cm-1": 284, "symmetry": "B2", "relative_intensity": null, "raman_active": false, "kinetic_energy": "Li 70%, O 24%"}, {"frequency_cm-1": 307, "symmetry": "B1", "relative_intensity": null, "raman_active": false, "kinetic_energy": "O 95%", "motion": "turns CoO₄ groups"}, {"frequency_cm-1": 310, "symmetry": "A1 (∥ c)", "relative_intensity": 28, "raman_active": true, "kinetic_energy": "Li 47%, O 42%"}, {"frequency_cm-1": 314, "symmetry": "A2", "relative_intensity": null, "raman_active": false, "kinetic_energy": "Li 94%"}, {"frequency_cm-1": 318, "symmetry": "E1 (⊥ c)", "relative_intensity": 12, "raman_active": true, "kinetic_energy": "O 62%, Li 38%"}, {"frequency_cm-1": 321, "symmetry": "E2", "relative_intensity": null, "raman_active": true, "kinetic_energy": "O 60%, Li 36%", "motion": "bends CoO₄ groups"}, {"frequency_cm-1": 323, "symmetry": "B2", "relative_intensity": null, "raman_active": false, "kinetic_energy": "Li 75%, O 24%"}, {"frequency_cm-1": 347, "symmetry": "B1", "relative_intensity": null, "raman_active": false, "kinetic_energy": "O 77%, Li 23%"}, {"frequency_cm-1": 371, "symmetry": "A1 (∥ c)", "relative_intensity": 16, "raman_active": true, "kinetic_energy": "Li 71%, O 26%"}, {"frequency_cm-1": 372, "symmetry": "E2", "relative_intensity": null, "raman_active": true, "kinetic_energy": "Li 45%, O 44%"}, {"frequency_cm-1": 374, "symmetry": "A2", "relative_intensity": null, "raman_active": false, "kinetic_energy": "O 99%"}, {"frequency_cm-1": 385, "symmetry": "E1 (⊥ c)", "relative_intensity": 14, "raman_active": true, "kinetic_energy": "O 53%, Li 47%"}, {"frequency_cm-1": 389, "symmetry": "E1 (⊥ c)", "relative_intensity": 0, "raman_active": true, "kinetic_energy": "Li 78%, O 22%"}, {"frequency_cm-1": 400, "symmetry": "E2", "relative_intensity": null, "raman_active": true, "kinetic_energy": "Li 85%"}, {"frequency_cm-1": 420, "symmetry": "E1 (⊥ c)", "relative_intensity": 36, "raman_active": true, "kinetic_energy": "Li 89%"}, {"frequency_cm-1": 422, "symmetry": "B2", "relative_intensity": null, "raman_active": false, "kinetic_energy": "O 54%, Li 46%"}, {"frequency_cm-1": 429, "symmetry": "A2", "relative_intensity": null, "raman_active": false, "kinetic_energy": "Li 87%"}, {"frequency_cm-1": 430, "symmetry": "E2", "relative_intensity": null, "raman_active": true, "kinetic_energy": "O 64%, Li 36%"}, {"frequency_cm-1": 438, "symmetry": "A1 (∥ c)", "relative_intensity": 66, "raman_active": true, "kinetic_energy": "O 60%, Li 39%"}, {"frequency_cm-1": 441, "symmetry": "E2", "relative_intensity": null, "raman_active": true, "kinetic_energy": "Li 68%, O 32%"}, {"frequency_cm-1": 449, "symmetry": "A1 (∥ c)", "relative_intensity": 0, "raman_active": true, "kinetic_energy": "Li 74%, O 22%"}, {"frequency_cm-1": 453, "symmetry": "E1 (⊥ c)", "relative_intensity": 13, "raman_active": true, "kinetic_energy": "O 69%, Li 27%"}, {"frequency_cm-1": 458, "symmetry": "B1", "relative_intensity": null, "raman_active": false, "kinetic_energy": "Li 98%"}, {"frequency_cm-1": 459, "symmetry": "E1 (⊥ c)", "relative_intensity": 27, "raman_active": true, "kinetic_energy": "O 60%, Li 39%"}, {"frequency_cm-1": 467, "symmetry": "E2", "relative_intensity": null, "raman_active": true, "kinetic_energy": "O 61%, Li 38%"}, {"frequency_cm-1": 474, "symmetry": "E1 (⊥ c)", "relative_intensity": 97, "raman_active": true, "kinetic_energy": "Li 65%, O 35%"}, {"frequency_cm-1": 483, "symmetry": "E2", "relative_intensity": null, "raman_active": true, "kinetic_energy": "Li 73%, O 27%"}, {"frequency_cm-1": 504, "symmetry": "E2", "relative_intensity": null, "raman_active": true, "kinetic_energy": "Li 84%, O 16%"}, {"frequency_cm-1": 506, "symmetry": "B2", "relative_intensity": null, "raman_active": false, "kinetic_energy": "Li 92%"}, {"frequency_cm-1": 509, "symmetry": "E1 (⊥ c)", "relative_intensity": 100, "raman_active": true, "kinetic_energy": "Li 85%"}, {"frequency_cm-1": 540, "symmetry": "A1 (∥ c)", "relative_intensity": 71, "raman_active": true, "kinetic_energy": "Li 79%, O 21%"}, {"frequency_cm-1": 559, "symmetry": "E2", "relative_intensity": null, "raman_active": true, "kinetic_energy": "Li 94%"}, {"frequency_cm-1": 559, "symmetry": "E1 (⊥ c)", "relative_intensity": 26, "raman_active": true, "kinetic_energy": "Li 96%"}, {"frequency_cm-1": 567, "symmetry": "B1", "relative_intensity": null, "raman_active": false, "kinetic_energy": "Li 96%"}, {"frequency_cm-1": 585, "symmetry": "A2", "relative_intensity": null, "raman_active": false, "kinetic_energy": "Li 100%"}, {"frequency_cm-1": 588, "symmetry": "B2", "relative_intensity": null, "raman_active": false, "kinetic_energy": "Li 49%, O 38%"}, {"frequency_cm-1": 598, "symmetry": "A1 (∥ c)", "relative_intensity": 9, "raman_active": true, "kinetic_energy": "O 50%, Li 41%", "motion": "stretches Co–O"}, {"frequency_cm-1": 603, "symmetry": "E2", "relative_intensity": null, "raman_active": true, "kinetic_energy": "Li 91%"}, {"frequency_cm-1": 603, "symmetry": "E1 (⊥ c)", "relative_intensity": 7, "raman_active": true, "kinetic_energy": "Li 92%"}, {"frequency_cm-1": 642, "symmetry": "B2", "relative_intensity": null, "raman_active": false, "kinetic_energy": "Li 75%, O 25%"}, {"frequency_cm-1": 644, "symmetry": "A1 (∥ c)", "relative_intensity": 14, "raman_active": true, "kinetic_energy": "Li 63%, O 30%"}, {"frequency_cm-1": 682, "symmetry": "E2", "relative_intensity": null, "raman_active": true, "kinetic_energy": "O 70%, Co 23%", "motion": "stretches Co–O antisymmetrically"}, {"frequency_cm-1": 682, "symmetry": "E1 (⊥ c)", "relative_intensity": 64, "raman_active": true, "kinetic_energy": "O 70%, Co 22%", "motion": "stretches Co–O antisymmetrically"}, {"frequency_cm-1": 700, "symmetry": "B2", "relative_intensity": null, "raman_active": false, "kinetic_energy": "O 60%, Li 34%"}, {"frequency_cm-1": 718, "symmetry": "A1 (∥ c)", "relative_intensity": 2, "raman_active": true, "kinetic_energy": "O 92%", "motion": "stretches Co–O symmetrically"}, {"frequency_cm-1": 729, "symmetry": "B2", "relative_intensity": null, "raman_active": false, "kinetic_energy": "O 84%", "motion": "stretches Co–O"}]}, "structure": {"cell": {"a": 5.475, "c": 10.711}, "sites": [["Li", "4b", "1/3", "2/3", 0], ["Li", "6c", 0.3135, 0, 0.139], ["Li", "6c", 0.3912, 0, 0.7788], ["Co", "2a", 0, 0, 0.4106], ["O", "2a", 0, 0, 0.2395], ["O", "4b", "1/3", "2/3", 0.1902], ["O", "6c", 0.3123, 0, 0.9575]], "relaxed_in": "r²SCAN+U (U = 2.3 eV on Co)", "starting_structure": "a calculated one from the Materials Project"}, "ground_state": {"method": "r²SCAN+U", "program": "dft", "energy_above_hull_meV_per_atom": 26, "magnetic_order": "ferromagnetic", "kind_of_order_is_decided_in_this_method": false}, "notes_on_the_results": {"notes": ["The second strongest line, at 474 cm⁻¹, is 97% as strong as the strongest, so a small error could make them change places.", "The Born charges, as means over directions and each element's atoms, are 0.99 for Li, 2.09 for Co and −1.67 for O. A line's dipole needn't follow from the mean Born charges, since their principal values run from 0.55 to 1.21 for Li and from −2.42 to −1.06 for O."]}, "run_times": {"this_property": ["r²SCAN+U finite-difference Γ-point phonons with their ground state (30 atoms, 75 k-points, spin-polarised): 2.6 min on 16 vCPUs (Intel Xeon 6975P-C).", "r²SCAN+U single point with Berry-phase polarisation, 9 runs (30 atoms, 108 k-points, spin-polarised): 18 s to 2.1 min each on 4 vCPUs, summing to 9.5 min.", "r²SCAN+U single point with Berry-phase polarisation, 7 runs (30 atoms, 108 k-points, spin-polarised): 11 to 31 s each on 16 vCPUs (AMD EPYC), summing to 2.4 min.", "r²SCAN+U single point with Berry-phase polarisation, 5 runs (30 atoms, 108 k-points, spin-polarised): 4 s each on one H100 GPU, summing to 20 s.", "HSE06 single point (30 atoms, 32 k-points, spin-polarised): 43 s on 16 vCPUs (AMD EPYC 9R45).", "HSE06 DFPT permittivity and Born charges with their ground state (30 atoms, 32 k-points, further k-points of its own for the field's response, spin-polarised): 5.0 min on 32 vCPUs (AMD EPYC).", "Together these used 4.8 vCPU-hours and 20 s of an H100."]}}